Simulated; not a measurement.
{"formula": "C12H10N4O2", "space_group": "P2_1/c", "property": "band gap under pressure", "method": {"name": "r²SCAN+rVV10, from cells of slightly less and more volume with the shape and atoms relaxed, at 0 K", "program": "dft", "known_error": "In our tests of r²SCAN on nine mostly stiff crystals without moments, the gap's dE/d ln V was on average 1.0 eV from the measured one and its dE/dP 7 meV per GPa, though a soft crystal's error per GPa can be many times that."}, "notes": ["Its molecules, chains or layers are only weakly bound to one another, so the modulus, and any slope per GPa, is rough.", "The remaining notes are on the crystal's structure and ground state.", "In a crystal of molecules, the gap in r²SCAN+rVV10 was typically 35 to 45% narrower than by G₀W₀ in our tests."], "caution": "Some of these results are doubtful; see the notes after them.", "structure": {"cell": {"a": 3.665, "b": 12.649, "c": 10.913, "beta": 101.64}, "sites": [["C", "4e", 0.0453, 0.0422, 0.4545], ["C", "4e", 0.3002, 0.2343, 0.333], ["C", "4e", 0.318, 0.6195, 0.5071], ["C", "4e", 0.3694, 0.2131, 0.4614], ["C", "4e", 0.4121, 0.6031, 0.6355], ["C", "4e", 0.4296, 0.7119, 0.4582], ["H", "4e", 0.1588, 0.1767, 0.267], ["H", "4e", 0.1636, 0.5606, 0.4456], ["H", "4e", 0.2974, 0.1222, 0.6117], ["H", "4e", 0.3385, 0.531, 0.6789], ["H", "4e", 0.3644, 0.7275, 0.3587], ["O", "4e", 0.0649, 0.534, 0.1588], ["N", "4e", 0.2522, 0.1221, 0.515], ["N", "4e", 0.4035, 0.1752, 0.7869]], "relaxed_in": "r²SCAN+rVV10", "starting_structure": "a measured one from the Crystallography Open Database"}, "values": {"gap_slope_with_pressure_meV_per_GPa": -44.0, "gap_slope_with_log_volume_eV": 0.7, "least_direct_gap_slope_with_log_volume_eV": 1.04, "hydrostatic_bulk_modulus_GPa": 15.9}, "ground_state": {"method": "r²SCAN+rVV10", "program": "dft", "energy_above_hull_meV_per_atom": 209, "band_gap_eV": 3.01, "magnetic_order": "none"}, "notes_on_the_results": {"notes": ["With 2% less and more volume (steps of 0.02 in ln V), and the shape and atoms relaxed, the pressure changes by +0.35 and −0.29 GPa, which is a bulk modulus of 15.9 GPa. Each 1% of volume changes a by 0.62%, b by 0.11% and c by 0.26%, and the angles too.", "The r²SCAN+rVV10 gap changes by −15 meV when squeezed and by +13 meV when stretched, so dE/d ln V is 0.70 eV and dE/dP is −44.0 meV per GPa.", "The least direct gap changes by −25 meV when squeezed and by +17 meV when stretched, so its dE/d ln V is 1.04 eV and its dE/dP is −65.4 meV per GPa.", "A slope of under 1 eV in the volume is within the method's error, so even its sign is unsure.", "The remaining notes are on the crystal's structure and ground state.", "Its volume ends 8% smaller and its cell's a ends 6% shorter than in the measured structure from which it began. The calculation leaves out thermal and zero-point expansion."]}, "run_times": {"this_property": ["r²SCAN+rVV10 relaxation in a fixed cell, 9 runs (56 atoms, 80 k-points): from 12 s (1 step) to 85 s (8 steps) on 16 vCPUs, summing to 6.8 min.", "r²SCAN+rVV10 single point with band energies, 3 runs (56 atoms, 20 k-points, bands at 34 k-points): 9 to 23 s each on 16 vCPUs, summing to 49 s.", "Together these used 2.0 vCPU-hours."]}}